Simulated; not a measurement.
{"formula": "GdOBr", "space_group": "P4/nmm", "property": "lattice thermal conductivity", "of": {"temperature_K": 300}, "method": {"name": "the phonons' Boltzmann equation with three-phonon, four-phonon and isotope scattering but none by spins, and wave-like tunnelling between branches, on forces from r²SCAN+rVV10", "program": "The DFT code, phono3py 4.13 and FourPhonon 1.3, with our own scripts for the force constants", "known_error": "In our test of r²SCAN+rVV10 near 300 K on 14 crystals of layers or chains, and none of molecules, it was typically a factor of 1.4 from the measured value, and mostly too high. None of those was a metal or a magnet, or held hydrogen."}, "notes": ["The crystal is taken as perfectly ordered, and any mixing of its elements on one kind of site, as in a solid solution, would usually lower the conductivity, and greatly if their masses differ widely.", "The conductivity is a mean over directions, for the perfect lattice as it is at 0 K, whether or not that survives to this temperature.", "The force constants were fitted to the forces in 108 randomly displaced supercells, with Born charges found by perturbation theory with PBEsol, on the crystal as relaxed in that.", "Across weak bonds the value is the least sure: in three layered crystals, other random supercells moved it by 11 to 24%, and the ratio of the best direction to the worst by up to 37%.", "The forces are those of the antiferromagnetic state that was calculated, at 0 K. Heat that the spins carry is left out, and so is their scattering of phonons. That scattering would lower the lattice's part, above all where the spins are disordered. In our test at 300 K, MnF₂, MnO and MnTe, and NiO and Fe₂O₃ with a U, came out at 0.7 to 1.4 times their measured conductivities, but Cr₂O₃ at 3.4 times.", "The strongest bonds set the cubic forces' share, which says little of a loosely held atom.", "The carriers' medians are weighted by the heat that each mode carries, and that of the free path needn't be the product of the other two. These medians follow whichever modes still carry the heat, so more scattering can raise them.", "The carriers' speed along a direction is only its part that way, and the figures that name no direction are of the mean.", "Branches are counted from the lowest at each wavevector.", "The phonons' mesh has 2,023 wavevectors, and a listed mode's share of the heat is that of all its equivalent wavevectors together. The modes nearest Γ also stand for the longer waves that the mesh misses, so their shares, and those of the lowest frequencies, depend on the mesh.", "Tunnelling between branches is in the conductivity, and is left out of the shares of the heat and of the medians.", "The grains' walls are taken to scatter every phonon. The values by axis within one grain include tunnelling.", "The heat capacity and the diffusivity too are the vibrations' alone.", "Wavevectors q are in the reciprocal axes of the conventional cell.", "The remaining notes are on the crystal's structure and ground state.", "The gap in r²SCAN+rVV10 is typically 20 to 30% too narrow, by our tests.", "r²SCAN+rVV10 can choose the wrong magnetic order, or give one to a crystal that really has none."], "values": {"conductivity_W_per_m_K": 6.8, "conductivity_by_axis_W_per_m_K": {"a": 9.6, "b": 9.6, "c": 1.2}, "isotopically_pure_conductivity_W_per_m_K": 6.9, "conductivity_in_100_nm_grains_W_per_m_K": 5.3, "conductivity_by_axis_within_one_100_nm_grain_W_per_m_K": {"a": 7.4, "b": 7.4, "c": 0.97}, "frequency_below_which_heat_is_carried_in_100_nm_grains_cm-1": {"50%": 80, "90%": 413}, "percent_of_heat_by_the_lowest_three_branches_in_100_nm_grains": 56, "lattice_thermal_diffusivity_mm2_per_s": 3.8, "isochoric_heat_capacity_MJ_per_m3_K": 1.79, "heat_carriers": {"median_free_path_nm": 21, "median_speed_km_per_s": 2.4, "median_lifetime_ps": 8.6, "percent_of_heat_capacity_that_carries_half_the_heat": 5.0}, "heat_carriers_along_the_best_direction": {"median_speed_km_per_s": 2.0, "median_lifetime_ps": 8.6, "percent_of_heat_capacity_that_carries_half_the_heat": 3.3}, "heat_carriers_along_the_worst_direction": {"median_speed_km_per_s": 0.8, "median_lifetime_ps": 7.8, "percent_of_heat_capacity_that_carries_half_the_heat": 2.2}, "frequency_below_which_heat_is_carried_cm-1": {"50%": 68, "90%": 402}, "percent_of_heat_by_frequency_cm-1": {"0 to 50": 31, "50 to 100": 38, "100 to 150": 11, "150 to 200": 3, "200 to 250": 0, "250 to 300": 0, "300 to 350": 1, "350 to 400": 7, "400 to 450": 7, "over 450": 4}, "percent_of_heat_by_branch": {"1": 20, "2": 21, "3": 22, "4": 4, "5": 2, "6": 1, "7 to 18": 28}, "modes_that_carry_the_most_heat": [{"branch": 3, "at": "q = (1/17, 0, 0)", "equivalent_wavevectors": 4, "frequency_cm-1": 23, "speed_km_per_s": 4.5, "lifetime_ps": 82, "percent_of_heat": 2.8}, {"branch": 3, "at": "q = (1/17, 0, 1/7)", "equivalent_wavevectors": 8, "frequency_cm-1": 27, "speed_km_per_s": 4.0, "lifetime_ps": 29, "percent_of_heat": 1.5}, {"branch": 2, "at": "q = (1/17, 1/17, 0)", "equivalent_wavevectors": 4, "frequency_cm-1": 20, "speed_km_per_s": 2.8, "lifetime_ps": 100, "percent_of_heat": 1.2}, {"branch": 3, "at": "q = (2/17, 1/17, 1/7)", "equivalent_wavevectors": 16, "frequency_cm-1": 51, "speed_km_per_s": 3.7, "lifetime_ps": 14, "percent_of_heat": 1.0}, {"branch": 2, "at": "q = (1/17, 0, 0)", "equivalent_wavevectors": 4, "frequency_cm-1": 14, "speed_km_per_s": 2.8, "lifetime_ps": 68, "percent_of_heat": 0.9}, {"branch": 2, "at": "q = (2/17, 1/17, 1/7)", "equivalent_wavevectors": 16, "frequency_cm-1": 33, "speed_km_per_s": 2.6, "lifetime_ps": 27, "percent_of_heat": 0.9}, {"branch": 3, "at": "q = (2/17, 1/17, 3/7)", "equivalent_wavevectors": 16, "frequency_cm-1": 54, "speed_km_per_s": 3.1, "lifetime_ps": 19, "percent_of_heat": 0.9}, {"branch": 2, "at": "q = (1/17, 1/17, 1/7)", "equivalent_wavevectors": 8, "frequency_cm-1": 23, "speed_km_per_s": 2.6, "lifetime_ps": 45, "percent_of_heat": 0.9}], "heat_capacity_weighted_anharmonic_linewidth_percent_of_frequency": 1.4, "cubic_forces_at_classical_thermal_displacements_percent_of_harmonic": 14, "four_phonon_percent_of_heat_carrying_phonons_scattering": 11, "tunnelling_percent_of_conductivity": 1}, "structure": {"origin_choice": 2, "cell": {"a": 3.883, "c": 8.094}, "sites": [["Gd", "2c", 0.25, 0.25, 0.1434], ["O", "2a", 0.75, 0.25, 0], ["Br", "2c", 0.25, 0.25, 0.6596]], "relaxed_in": "r²SCAN+rVV10", "starting_structure": "a calculated one from the Materials Project"}, "ground_state": {"method": "r²SCAN+rVV10", "program": "dft", "energy_above_hull_meV_per_atom": 0, "magnetic_order": "antiferromagnetic"}, "notes_on_the_results": {"notes": ["The conductivity would be 17% higher without four-phonon scattering, and 8% lower in the relaxation-time approximation.", "Our own correction for the longest sound waves, which phono3py's mesh samples poorly, gives 4% of the conductivity.", "By the fitted force constants, the lowest optical mode at Γ is 82 cm⁻¹, moving the atoms mostly perpendicular to c, with 68% of its kinetic energy on Br and 30% on Gd; and the lowest mode of the waves that double the cell, at Z, is 27 cm⁻¹, moving the atoms mostly perpendicular to c, with 76% of its kinetic energy on Gd and 17% on Br. Under 40 cm⁻¹ the fit can be off by tens of cm⁻¹, and can hide a weak instability. A mode can be low because its atoms are heavy, so these shares needn't show which atom is held most loosely.", "A separate calculation of its harmonic spectrum, by frozen waves, found no imaginary mode at its own wavevectors."]}, "run_times": {"this_property": ["Drawing of randomly displaced supercells: 1 s on 4 vCPUs (AMD EPYC).", "r²SCAN+rVV10 single point, 100 runs (spin-polarised): from 8 s (24 atoms, 2×2×2 k-mesh) to 23 s (30 atoms, 2×2×2 k-mesh) on 16 vCPUs (AMD EPYC), summing to 24 min.", "r²SCAN+rVV10 single point, 12 runs (18 atoms, 12 k-points, spin-polarised): 16 to 27 s each on 4 vCPUs (AMD EPYC), summing to 4.1 min.", "PBEsol single point (6 atoms, 72 k-points, spin-polarised): 8 s on 4 vCPUs (AMD EPYC).", "PBEsol relaxation, 2 runs (6 atoms, spin-polarised): 12 s (72 k-points, 9 steps) and 18 s (294 k-points, 2 steps) on 4 vCPUs (AMD EPYC).", "PBEsol single point with band energies, 2 runs (6 atoms, 294 k-points, spin-polarised): 12 s (bands at 3 k-points) and 22 s (bands at 69 k-points) on 4 vCPUs (AMD EPYC).", "PBEsol DFPT permittivity and Born charges with their ground state (6 atoms, 128 k-points, 128-point k-mesh for the field's response in a reduced basis, 480-point k-mesh for the sum of the electric susceptibility, spin-polarised): 2.2 min on 4 vCPUs (AMD EPYC).", "phono3py and FourPhonon, phonon Boltzmann transport with three-phonon scattering and randomly sampled four-phonon processes, after a fit of force constants to given forces (6 atoms, 2,023 three-phonon q-points): 3.9 min on 16 vCPUs (Intel Xeon).", "Together these used 7.8 vCPU-hours."]}}